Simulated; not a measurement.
{"formula": "NaV2O4", "space_group": "Pmmn", "property": "electric field gradients and quadrupole couplings", "method": {"name": "r²SCAN+U (U = 1 eV on V)", "program": "dft", "known_error": "In our tests on 74 crystals, none a known magnet or with a U, 83 quadrupole couplings lay typically 10% from the measured ones, but small ones can be far off, and in four salts with nearly degenerate d orbitals Fe's Mössbauer splittings were mostly 1.6 to 3 times too large."}, "notes": ["The gradients are for atoms at rest. Vzz is the tensor's principal value of largest size. A coupling is the size of eQVzz/h, for the isotope's tabulated quadrupole moment Q (Stone, IAEA, INDC(NDS)-0833, 2021). A site's number counts its element's sites in the structure's order.", "The gradients are those of the magnetic state, whose order, uneven filling of the orbitals or slight distortion can give a site a gradient or an asymmetry that the structure's symmetry forbids. Where it makes a site's atoms differ, the largest is given. An NQR line leaves out the hyperfine field of that order, which would split it.", "The remaining notes are on the crystal's structure and ground state.", "A real form can lie above another if it is made at high pressure or temperature. DFT can also misrank two forms, as r²SCAN puts rutile above anatase, and hcp Co above bcc.", "In our tests on oxides, the gap in r²SCAN with a U missed measured ones by 0.5 eV on average, and was about as often too wide as too narrow.", "r²SCAN+U can choose the wrong magnetic order, or give one to a crystal that really has none."], "caution": "Some of these results are doubtful; see the notes after them.", "structure": {"origin_choice": 2, "cell": {"a": 5.981, "b": 11.267, "c": 4.948}, "sites": [["Na", "2a", 0.25, 0.25, 0.1561], ["Na", "2b", 0.25, 0.75, 0.4704], ["V", "4c", 0, 0, 0], ["V", "4e", 0.25, 0.01, 0.5168], ["O", "4e", 0.25, 0.0977, 0.8257], ["O", "4e", 0.25, 0.5824, 0.1808], ["O", "8g", 0.0058, 0.5929, 0.6631]], "relaxed_in": "r²SCAN+U (U = 1 eV on V)", "starting_structure": "a calculated one from the Materials Project"}, "values": {"sites": {"Na1": {"Vzz_1e21_V_per_m2": -0.76, "asymmetry": 0.56, "Vzz_axis": "along b", "isotope": "23Na", "quadrupole_coupling_size_MHz": 1.92, "highest_NQR_line_MHz": 1.01}, "Na2": {"Vzz_1e21_V_per_m2": -1.12, "asymmetry": 0.46, "Vzz_axis": "along b", "isotope": "23Na", "quadrupole_coupling_size_MHz": 2.81, "highest_NQR_line_MHz": 1.45}, "V1": {"Vzz_1e21_V_per_m2": 5.08, "asymmetry": 0.98, "isotope": "51V", "quadrupole_coupling_size_MHz": 6.38, "highest_NQR_line_MHz": 1.23}, "V2": {"Vzz_1e21_V_per_m2": 3.53, "asymmetry": 0.22, "isotope": "51V", "quadrupole_coupling_size_MHz": 4.44, "highest_NQR_line_MHz": 0.946}, "O1": {"Vzz_1e21_V_per_m2": -2.27, "asymmetry": 0.37, "isotope": "17O", "quadrupole_coupling_size_MHz": 1.4, "highest_NQR_line_MHz": 0.41}, "O2": {"Vzz_1e21_V_per_m2": 0.97, "asymmetry": 0.8, "isotope": "17O", "quadrupole_coupling_size_MHz": 0.602, "highest_NQR_line_MHz": 0.165}, "O3": {"Vzz_1e21_V_per_m2": 1.04, "asymmetry": 0.82, "isotope": "17O", "quadrupole_coupling_size_MHz": 0.646, "highest_NQR_line_MHz": 0.176}}}, "ground_state": {"method": "r²SCAN+U", "program": "dft", "energy_above_hull_meV_per_atom": 35, "magnetic_order": "ferromagnetic", "kind_of_order_is_decided_in_this_method": false}, "notes_on_the_results": {"notes": ["Where the asymmetry is near 1, Vzz's sign and axis say little.", "The remaining notes are on the crystal's structure and ground state.", "Another structure of this formula, one from the Materials Project in space group Pnma, lies 35 meV per atom below the crystal.", "The magnetic order is undecided, since the lowest states are too close to rank with confidence.", "The gap depends on the order: in r²SCAN+U and on the same k-points, another state, with opposed spins and no net moment, has a gap that is 0.08 eV wider.", "The electrons with a U may settle in several states, and this is the lowest that a search found in this cell."]}, "run_times": {"this_property": ["r²SCAN+U single point with electric field gradients (28 atoms, 128 k-points, spin-polarised): 48 s on 16 vCPUs (AMD EPYC)."]}}